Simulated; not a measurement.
{"property": "adsorption energy beyond DFT", "adsorbate": "SiH4", "adsorbate_name": "silane", "adsorbate_formula": "H4Si", "surface": "dried amorphous SiO₂, with strained, exposed Si and 1.4 free OH per nm²", "series": ["Adsorption of the hydrides of Si, P, S and Cl on dried amorphous SiO₂, with strained, exposed Si and 1.4 free OH per nm², changing the element", "Adsorption of the chlorosilanes on dried amorphous SiO₂, with strained, exposed Si and 1.4 free OH per nm², changing the number of Cl", "Adsorption of the methylsilanes on dried amorphous SiO₂, with strained, exposed Si and 1.4 free OH per nm², changing the number of methyl groups", "Adsorption of the dimethylaminosilanes on dried amorphous SiO₂, with strained, exposed Si and 1.4 free OH per nm², changing the number of amino groups", "Adsorption of the compounds SiX4 on dried amorphous SiO₂, with strained, exposed Si and 1.4 free OH per nm², changing the ligands", "Adsorption of the compounds MH4 on dried amorphous SiO₂, with strained, exposed Si and 1.4 free OH per nm², changing the central atom M", "Adsorption of SiH4 on amorphous SiO₂, changing how the surface is ended"], "definition": "The energy of the slab with one adsorbate, less those of the relaxed clean slab and the free adsorbate, so that a negative one means binding. It has no zero-point, thermal or spin–orbit term.", "slab": "The slab was cut from a glass that the learned potential PET-MAD-S 1.6 quenched from the melt, and that r²SCAN+rVV10 relaxed to zero stress. Its lower part is held, and the cut bonds there are capped with H or OH. That potential chose which silanols to condense, and annealed the top, and r²SCAN+rVV10 then chose among several forms. Its cell has 58 O, 29 Si and 8 H, and one adsorbate on one side, which is 0.69 per nm².", "structures": "A value beyond DFT is from single points on r²SCAN+rVV10's lattice and structures, and not at its own minimum. The structure with the adsorbate is the lowest found in which it stays whole, from poses that learned potentials proposed. No atom of it is within bonding distance of the surface, and it has no ordinary hydrogen bond.", "methods": {"RPA": "Exact exchange and the RPA's correlation on PBEsol's orbitals, with PAW, cutoffs of 570 eV for the orbitals and 200 eV for the response, and the DFT code's own corrections for that cutoff and for the mesh. It takes the whole slab, without spin, in a cell 22 Å high, with the Γ point, and the free adsorbate in a box. rSE adds renormalised single excitations.", "CCSD(T)-corrected": "The slab's value in RPA+rSE, plus CCSD(T)'s less RPA+rSE's on the slab's atoms that lie round the adsorbate, which are cut alike from the clean slab. With H on their 15 cut bonds they make the cluster H16O11Si8. CCSD(T) is MP2, extrapolated from triple- and quadruple-zeta sets with half of the counterpoise correction, plus its difference from MP2 in the smaller set, with frozen cores, frozen natural orbitals and a tolerance of 1 meV. The sets are correlation-consistent, with diffuse functions on O. The cluster's RPA is extrapolated like its MP2, and its functionals take the larger set.", "the functionals": "Plane-wave PAW DFT, with a dipole correction and Gaussian smearing of 0.01 eV, extrapolated to none. r²SCAN+rVV10 relaxed the slabs at a cutoff of 570 eV with the Γ point. rev-vdW-DF2, RPBE-D3, HSE06-D3 and ωB97M-V are self-consistent single points on those structures, at 510 eV (570 for ωB97M-V). D3 is the dftd3 library's, with zero damping for RPBE and Becke–Johnson damping for HSE06. The free adsorbate is in a box, at Γ. The DFT code's cutoffs are the middle of a smooth edge, and its single points have its search for lower electronic states. The slab's runs have no spin, and that with the adsorbate was tested for a magnetic state."}, "known_errors": {"beyond DFT": "This sort of face and adsorbate is unchecked against measurements. Against 14 measured energies of small molecules on hydroxylated silica, CCSD(T)-corrected erred by 0.43 eV (79%) on average, nearly all by binding too strongly, which missed our marks; r²SCAN+rVV10 erred by 0.51 eV (95%) in the same cases. All but one set a powder against the best site of one patch of glass, which is a hollow or a strained Si. In tests of convergence alone, a finer mesh or a higher response cutoff moved the RPA by 0.01 eV (1%) on average. A larger cluster moved the corrected value by 0.01 eV (1%). It also keeps the difference between RPA+rSE in plane waves and in Gaussians, which was 0.02 eV (2%) on average and 0.09 eV at most.", "the functionals": "Against 14 measured energies of small molecules on hydroxylated silica, r²SCAN+rVV10 failed our check. It missed them by 0.51 eV on average (95% of their mean), mostly binding too strongly, and changes between like cases by 0.30 eV (326%). The other methods' errors in the energies were 83% in rev-vdW-DF2, 78% in RPBE-D3, 101% in HSE06-D3 and 93% in ωB97M-V. All but one of those cases set a powder against the best site of a small patch of glass, which has deep hollows and strained Si. They leave out additions across a Si–O bond, by a rule made after the first results. On quartz, the one crystal, r²SCAN+rVV10's error was 5%. None of those adsorbates had Si. In 76 adsorptions of molecules on silicon and, less often, its oxide and nitride, mostly weak ones, the mean differences from our values corrected to CCSD(T) were 8% (0.05 eV) for r²SCAN+rVV10, 10% for rev-vdW-DF2, 12% for ωB97M-V, 15% for RPBE-D3 and 17% for HSE06-D3. In 70 random cases, two searches that were at least as thorough as this one differed by over 0.05 eV in five (by up to 1.2 eV, or about 50%), and in a sixth only one of them found a minimum with the molecule whole. So a lower structure is missed in a few per cent or more. In 25 cases, 1.3 to 2 times the area moved the energy by 0.02 eV on average (1%), and 0.19 at most. In 27 cases on nine crystalline faces, a slab half as thick again moved it by 0.01 eV on average (1%) and 0.08 at most, but on rutile TiO₂(110) the thickness moved it by up to 0.3 eV (12%). "}, "notes": ["This is one patch of 1.5 nm² of one glass, whose sites differ from each other and from other patches'. It has strained small rings, and hollows about 5 Å deep. Its two silanols are a vicinal pair, with no hydrogen bond. One top Si is strongly flattened, and may be unusually reactive.", "The energies here count from a higher, metastable form.", "In r²SCAN+rVV10 the search also met a lower product of a reaction, so the whole adsorbate is at best metastable."], "adsorption_energy_eV": {"CCSD(T)-corrected": -0.24, "RPA+rSE": -0.26, "RPA": -0.16, "r²SCAN+rVV10": -0.28, "rev-vdW-DF2": -0.23, "RPBE-D3": -0.23, "HSE06-D3": -0.33, "ωB97M-V": -0.31}, "agreement": "All the methods agree on the sign.", "parts_of_RPA+rSE_eV": {"without_correlation": 0.35, "RPA_correlation": -0.51, "single_excitations": -0.1}, "the_cluster": {"adsorption_energy_on_it_alone_eV": {"r²SCAN+rVV10": -0.21, "ωB97M-V": -0.23, "Hartree–Fock": 0.21, "MP2": -0.16, "RPA": -0.1, "RPA+rSE": -0.2, "CCSD(T)": -0.17}, "the_slab's_CCSD(T)_value_with_r²SCAN+rVV10_in_place_of_RPA+rSE_eV": -0.24, "whole_counterpoise_correction_of_extrapolated_MP2_eV": 0.006, "largest_T1_diagnostic": 0.013, "structure": {"about": "In Å, with z along the outward normal. The cluster's last 15 H are its caps.", "adsorbate": ["Si 0.00 0.00 0.00", "H -1.48 0.13 0.02", "H 0.45 -0.38 -1.36", "H 0.44 -1.00 1.00", "H 0.59 1.32 0.35"], "cluster": ["Si 0.53 0.16 -5.13", "O 1.95 0.80 -4.68", "O 0.44 -1.37 -4.62", "Si -0.84 -2.36 -4.40", "O -0.63 0.97 -4.32", "Si 2.76 1.40 -3.40", "O -0.51 -3.49 -3.29", "O 3.70 0.19 -2.85", "O 1.69 1.98 -2.28", "Si -2.50 2.75 -2.13", "O 1.22 -3.27 -1.29", "Si 0.58 3.21 -2.17", "Si -0.32 -3.68 -1.67", "Si 4.66 -0.79 -1.98", "O -3.72 1.81 -1.54", "Si 2.82 -3.02 -1.45", "O 3.54 -1.58 -1.04", "O -0.88 2.36 -2.10", "O -1.32 -2.67 -0.89", "H -1.90 -2.14 -1.43", "H 0.26 0.28 -6.58", "H -1.17 -2.91 -5.74", "H -2.01 -1.59 -3.91", "H -1.15 1.74 -4.56", "H 3.70 2.45 -3.87", "H -2.75 2.58 -3.58", "H -2.50 4.09 -1.49", "H 1.35 4.18 -2.98", "H 0.12 4.28 -1.26", "H -0.68 -5.04 -1.18", "H 5.80 0.08 -1.59", "H 5.34 -1.94 -2.64", "H -4.44 1.38 -2.02", "H 3.13 -3.23 -2.88", "H 3.52 -4.01 -0.59"]}}, "run_times": ["r²SCAN+rVV10 and ωB97M-V on capped clusters or the free adsorbate, in a quadruple-zeta basis, in the DFT code (40 atoms): 12 s on one H200.", "r²SCAN+rVV10 and ωB97M-V on capped clusters or the free adsorbate, in a quadruple-zeta basis, in the DFT code (5 atoms): 3 s on 16 vCPUs (AMD EPYC).", "MP2 on capped clusters or the adsorbate, in triple- and quadruple-zeta bases, in the DFT code (40 atoms): 109 s on one H200.", "MP2 on capped clusters or the adsorbate, in triple- and quadruple-zeta bases, in the DFT code (5 atoms): 3 s on 16 vCPUs (AMD EPYC).", "the RPA on PBEsol's orbitals, for capped clusters or the adsorbate, in triple- and quadruple-zeta bases, in the DFT code (40 atoms): 115 s on one H200.", "the RPA on PBEsol's orbitals, for capped clusters or the adsorbate, in triple- and quadruple-zeta bases, in the DFT code (5 atoms): 4 s on 16 vCPUs (AMD EPYC).", "CCSD(T) on capped clusters or the free adsorbate, in a triple-zeta basis, in the DFT code (40 atoms): 36 s on one H200.", "CCSD(T) on capped clusters or the free adsorbate, in a triple-zeta basis, in the DFT code (5 atoms): 2 s on 16 vCPUs (AMD EPYC).", "the RPA on PBEsol's orbitals, in the DFT code (100 atoms): 72 s on one H200.", "the RPA on PBEsol's orbitals, in the DFT code (95 atoms): 72 s on one H100.", "the RPA on PBEsol's orbitals, for the free adsorbate, in the DFT code (5 atoms): 13 s on one H200."]}